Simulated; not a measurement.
{"material": "amorphous Fe₅₇B₂₀Nb₁₃Co₁₀", "nominal_atomic_percent": {"B": 20.0, "Co": 10.0, "Fe": 57.0, "Nb": 13.0}, "how_its_cells_were_made": "The learned potential PET-OMat-S 1.0 cooled 4 melts of about 100 atoms (starting temperature 3100 K) at 85 to 86 K/ps, with its pressure corrected to DFT's, to 45% of their starting temperature, and then to 300 K in a few ps. VASP, in r²SCAN at one k-point, with collinear spin from a ferromagnetic start, then relaxed each glass's atoms and volume at 0 K. So fast a quench leaves more disorder than a real glass has, and the composition may really crystallise or unmix.", "cell": "Number 3 of 4. One cell's values scatter about the glass's.", "atoms_in_the_cell": {"B": 19, "Co": 10, "Fe": 56, "Nb": 13}, "structure": {"method": "A learned potential's quench, relaxed in r²SCAN by VASP.", "cubic_cell_side_angstrom": 10.363, "positions_angstrom": {"B": [[4.02, 7.04, 4.43], [6.14, 1.93, 6.43], [10.04, 2.88, 2.98], [0.53, 2.07, 8.49], [6.58, 4.28, 0.52], [7.29, 2.01, 7.75], [8.63, 1.8, 2.62], [8.62, 4.52, 5.73], [3.43, 9.51, 2.69], [5.69, 9.38, 5.43], [6.85, 6.96, 3.74], [1.19, 7.34, 7.4], [0.51, 10.18, 7.01], [8.48, 7.34, 9.17], [1.93, 5.79, 2.4], [6.7, 7.35, 8.89], [2.0, 4.79, 5.93], [5.63, 4.23, 3.3], [6.93, 9.73, 2.67]], "Co": [[2.7, 7.6, 3.13], [5.9, 6.24, 7.36], [5.85, 6.39, 0.35], [7.05, 2.8, 9.55], [4.32, 2.55, 2.92], [0.22, 1.83, 6.44], [8.3, 3.58, 3.81], [1.99, 5.67, 8.12], [5.66, 7.29, 5.38], [4.82, 4.37, 1.43]], "Fe": [[7.67, 8.28, 6.79], [1.72, 3.49, 7.6], [4.01, 4.81, 6.85], [3.89, 0.67, 4.05], [5.25, 8.8, 3.44], [3.11, 4.33, 9.66], [5.37, 4.65, 9.2], [6.65, 3.98, 7.16], [9.91, 8.5, 7.85], [2.77, 6.81, 6.05], [1.53, 9.96, 3.33], [0.22, 3.75, 5.01], [0.18, 5.75, 6.43], [5.21, 0.17, 1.71], [6.6, 2.72, 2.07], [9.23, 6.3, 0.81], [7.78, 9.25, 9.03], [8.26, 6.06, 7.14], [7.22, 5.26, 2.27], [9.8, 8.64, 0.17], [2.34, 3.66, 1.52], [5.23, 3.12, 5.12], [7.48, 8.78, 4.45], [2.86, 2.67, 5.66], [4.82, 2.29, 0.29], [1.8, 0.42, 5.44], [2.34, 9.1, 7.34], [9.88, 1.35, 4.25], [0.63, 3.94, 9.91], [0.78, 10.3, 9.23], [8.19, 2.37, 5.87], [2.2, 2.03, 9.85], [2.23, 1.11, 7.63], [6.62, 5.12, 4.95], [1.76, 9.09, 1.14], [6.93, 0.13, 6.69], [9.01, 0.67, 7.9], [4.39, 0.5, 6.48], [6.08, 0.64, 8.9], [0.16, 4.78, 2.53], [5.16, 6.43, 2.81], [9.52, 1.71, 9.86], [1.79, 2.25, 3.52], [3.48, 6.1, 1.1], [0.36, 7.45, 2.37], [1.68, 7.98, 9.36], [3.51, 8.96, 5.14], [5.28, 8.73, 7.51], [9.12, 10.07, 5.71], [2.96, 0.95, 1.59], [5.76, 8.84, 10.02], [10.16, 6.23, 8.84], [1.17, 6.0, 4.31], [1.23, 6.11, 0.45], [7.71, 5.35, 9.42], [4.14, 8.31, 1.16]], "Nb": [[6.8, 1.04, 4.06], [7.38, 7.88, 1.58], [7.66, 0.58, 0.8], [4.0, 7.0, 8.94], [8.8, 3.56, 0.98], [8.97, 6.32, 4.16], [3.63, 10.14, 9.49], [0.58, 8.34, 5.27], [3.42, 4.84, 4.0], [0.35, 1.24, 1.46], [9.24, 9.68, 2.94], [9.2, 3.62, 7.93], [4.45, 2.54, 8.0]]}}, "density": {"method": "The volume that VASP's r²SCAN gave after the learned potential's quench.", "known_error": "Against 31 measured amorphous metals it was 3% high on average, and its root-mean-square error in a change was 9%.", "g_per_cm3": 7.65}}